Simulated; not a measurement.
{"material": "amorphous Al₇₈Y₂₂ oxide", "nominal_atomic_percent": {"Al": 31.2, "O": 60.0, "Y": 8.8}, "how_its_cells_were_made": "The learned potential PET-MAD-S 1.6 cooled 6 melts of about 100 atoms (starting temperature 3400 to 4100 K) at 76 to 90 K/ps, with its pressure corrected to DFT's, to 45% of their starting temperature, and then to 300 K in a few ps. VASP, in r²SCAN+rVV10 without spin, then relaxed each glass's atoms and volume at 0 K. Springs kept the hot anions from pairing. So fast a quench leaves more disorder than a real glass has, and the composition may really crystallise or unmix.", "cell": "Number 4 of 6. One cell's values scatter about the glass's.", "atoms_in_the_cell": {"Al": 32, "O": 60, "Y": 8}, "structure": {"method": "A learned potential's quench, last relaxed in r²SCAN+rVV10 by our DFT code.", "cubic_cell_side_angstrom": 10.584, "positions_angstrom": {"Al": [[6.47, 0.78, 9.17], [3.37, 0.83, 8.41], [4.51, 7.29, 7.62], [2.3, 0.68, 6.02], [1.28, 0.32, 3.61], [8.84, 9.59, 8.33], [3.23, 7.74, 0.08], [1.99, 6.01, 6.53], [10.1, 6.63, 1.6], [9.5, 10.41, 5.29], [9.29, 6.51, 4.1], [6.18, 3.45, 5.52], [2.6, 5.2, 2.09], [8.26, 6.69, 9.66], [1.55, 7.64, 3.9], [6.67, 2.28, 1.04], [2.45, 0.29, 0.84], [3.16, 5.23, 9.41], [3.72, 2.8, 0.29], [10.56, 9.21, 0.09], [6.66, 8.1, 3.42], [8.58, 2.13, 7.3], [3.98, 9.63, 3.81], [8.68, 3.88, 2.28], [7.75, 1.51, 3.75], [9.77, 5.27, 7.24], [2.96, 3.57, 6.54], [5.21, 9.42, 1.06], [0.68, 6.32, 9.64], [9.68, 0.97, 1.5], [0.78, 3.9, 0.69], [7.86, 9.26, 0.5]], "O": [[2.25, 9.24, 3.57], [8.01, 7.65, 4.47], [5.88, 6.59, 3.1], [9.7, 3.53, 7.45], [6.84, 2.33, 9.87], [2.55, 10.15, 7.48], [2.93, 4.86, 7.7], [4.43, 4.03, 9.82], [8.95, 5.59, 2.6], [8.38, 5.96, 8.03], [10.12, 0.48, 3.26], [4.38, 3.54, 5.52], [9.73, 6.01, 10.4], [1.26, 7.73, 0.02], [9.55, 5.47, 5.51], [4.93, 7.73, 0.66], [9.58, 1.42, 6.08], [7.93, 0.55, 8.1], [9.22, 9.16, 6.64], [7.85, 1.33, 1.99], [6.54, 5.13, 5.29], [4.71, 10.37, 2.45], [6.31, 10.23, 10.48], [2.98, 1.41, 10.05], [0.56, 6.34, 7.83], [9.03, 10.53, 0.17], [2.38, 3.42, 1.24], [2.42, 1.02, 2.43], [7.01, 2.88, 6.98], [4.07, 4.42, 2.83], [9.97, 2.89, 1.24], [3.25, 5.93, 0.58], [10.47, 9.32, 8.92], [5.37, 8.76, 4.49], [0.8, 5.31, 1.76], [7.8, 0.05, 4.76], [5.6, 5.93, 7.7], [3.5, 6.95, 6.21], [6.9, 8.91, 1.92], [3.86, 0.3, 5.11], [0.73, 0.02, 0.85], [7.08, 3.87, 1.62], [1.39, 4.71, 9.78], [0.79, 10.21, 5.41], [1.71, 4.47, 5.62], [5.1, 0.74, 8.08], [3.37, 9.52, 0.27], [2.68, 2.0, 7.23], [1.73, 1.82, 4.71], [4.95, 2.19, 1.34], [10.55, 7.41, 3.2], [7.96, 8.41, 9.35], [2.72, 6.53, 3.28], [3.33, 7.09, 8.96], [6.95, 5.77, 10.26], [9.35, 8.18, 0.97], [6.19, 2.13, 4.32], [5.75, 8.5, 7.18], [1.12, 7.26, 5.55], [8.8, 3.0, 3.83]], "Y": [[4.49, 5.79, 4.51], [7.19, 6.88, 6.42], [5.88, 10.35, 6.06], [6.44, 4.31, 8.77], [5.53, 5.65, 1.28], [0.91, 8.75, 7.1], [4.03, 2.19, 3.42], [10.53, 3.18, 5.16]]}}, "density": {"method": "The volume that VASP's r²SCAN+rVV10 gave after the learned potential's quench.", "known_error": "It was 4% from the measured density (root mean square) in 45 oxide glasses and dense films.", "g_per_cm3": 3.55}, "thermal_conductivity": {"method": "Calculated by the harmonic theory of Allen and Feldman, in r²SCAN+rVV10 without spin, by our plane-wave PAW DFT code. That relaxed the cell's atoms again at its volume, to 0.003 eV/Å, and found its force constants by perturbation theory, at 500 eV and Γ. They were interpolated to 4×4×4 wavevectors, with the long-ranged forces of the Born charges. A mode's diffusivity sums its couplings to the others by the heat flux, and we gave that sum's delta function a Gaussian's standard deviation of 1.4 meV, which is four spacings of the lower half of the modes. The modes have Bose–Einstein statistics, and the structure is frozen at every temperature. Anharmonicity, the long free paths of sound waves, any electrons' heat and a film's interfaces are left out.", "known_error": "It usually reads low, and it failed its check on films. For about 55 bulk oxide glasses at room temperature, it gave a median 0.8 of the measured value, and 0.65 to 1.1 for eight in ten. About a quarter of those were measured as diffusivities, which we multiplied by our own heat capacities. For 19 oxide and nitride films the median was 0.8 too, but that range was 0.5 to 1.6, and it predicted the changes between one laboratory's films no better than assuming none. In–Zn and In–Ga–Zn oxides read 0.45 to 0.75, and no oxide of Hf or Zr could be checked. Other temperatures are nearly unchecked, and the cold values can be much lower still, as Si₃N₄'s was at 100 K.", "at_300_k_w_per_m_k": 1.17, "along_x_y_and_z_at_300_k_w_per_m_k": [1.2, 1.09, 1.21], "by_temperature_w_per_m_k": {"100 K": 0.479, "150 K": 0.729, "200 K": 0.92, "250 K": 1.06, "300 K": 1.17, "400 K": 1.3, "500 K": 1.38, "600 K": 1.43}}, "dielectric_response": {"method": "Perturbation theory in r²SCAN+rVV10 by our DFT code, on a shifted 2×2×2 mesh, with the ions' part from the harmonic modes at Γ. One soft mode can dominate that part in a cell.", "known_error": "These weren't themselves checked against measurements. In 356 oxide cells both constants were a median 2% above those of a method in VASP, whose static constant erred by about 25% against measured oxides. That one was 1.6 to 1.8 times too high for five of nine films with much La or Zr, and only 0.4 to 0.6 of the four highest measured constants, those of Nb₂O₅, SrTa₂O₆, LaLuO₃ and a bismuth borate.", "electronic_dielectric_constant": 2.99, "static_dielectric_constant": 9.54, "mean_born_charges_e": {"Al": 2.72, "O": -1.93, "Y": 3.59}}, "run_times": ["r²SCAN+rVV10 relaxation, perturbation theory with a field and Allen–Feldman sums in our DFT code (100 atoms): 344 s on 16 vCPUs (AMD EPYC)."]}